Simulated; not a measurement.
{"film": "amorphous In–Ga–Zn oxide (In:Ga:Zn = 4:1:1)", "defect": "one F in place of an O", "series": "F atoms in place of O in amorphous In–Ga–Zn oxide (In:Ga:Zn = 4:1:1), from site to site", "method": "Plane-wave PAW DFT in our DFT code, at the one k-point (¼, ¼, ¼) and at the film's own fixed lattice. r²SCAN found the structures, with the middle of a smooth cutoff at 330 eV in the searches and then at 540 eV. HSE06, DD-PBE0 and HISS are single points at those structures, at 510 eV. DD-PBE0 has 1/ε∞ = 0.257 of exact exchange, by the film's calculated ε∞, and HISS is a double range-separated hybrid. An even number of electrons was relaxed without spin, and then tested for a lower magnetic state in r²SCAN, but not in the hybrids. \"HSE06, relaxed\" is no single point, but has each structure converged again in HSE06. At each charge DFT relaxed starting structures about the site. Where a first round of those gave a form of the wanted sort, with an even number of electrons, a learned potential proposed more. The lowest form of that sort was taken, which needn't be the lowest in the cell. Where hops were searched, it then settled, step by step, into any lower minimum that it reaches with its charge kept, either over less than 0.2 eV or, if that minimum is no hop away, by a way no higher than its lowest hop. The film wasn't annealed about it. At +1 it's the ion F⁻ at the chosen O's site, or within 2.5 Å of it. At −1, r²SCAN searched for a form that traps two further electrons on metals, of which one lies within 4.2 Å of that site or of the ion. Where there is none, or the level (+1/−1) lies over the conduction edge, it's a shallow donor as far as this search shows, and any such trap is at most metastable. Its starts had the ion at or beside its site, so that form and level are for an ion that has had no time to diffuse away. Parting into a neutral vacancy and a distant ion is often lower, and is estimated apart, where both were calculated. That adds the vacancy's formation energy to that of the added ion that is its cell's lowest in r²SCAN, with no interaction or barrier. Charge 0 wasn't searched, since all three traps of one electron that we tested gave it to the band in a larger cell. A formation energy has the Fermi level at the same method's conduction edge, counts F from ½F₂ and O from ½O₂ at rest, and has Kumagai and Oba's correction for a charge's images. A level (q/q′) is the Fermi level at which those charges' lowest forms tie. Unless they say otherwise, levels are counted from the same method's conduction edge in the perfect cell, with its atoms at rest, so a positive one is in the band. The valence edge is that cell's highest filled level, and a level under it means that the holes would rather be in the band. Two charges' forms may lie at different places, and what is calculated from both then includes the energy of that move. The edges are from a 2×2×2 mesh through Γ. Electrons that spread over more than a quarter of the atoms are the band's, and give no value. Atoms' charges and spins, lengths and harmonic wavenumbers are r²SCAN's, the last with all but the defect's own atoms held. A free energy adds the ideal gases, those atoms' modes and an O₂'s spin states, less the chosen O's three modes for each O of the film that those atoms include or replace, and no other change in the film's vibrations or edges. To see whether the glass itself had relaxed, each of r²SCAN's forms was undone and relaxed, which can miss a gain. A form one hop away wasn't, and may include one. It's the end of a hop that was recorded, and others may end lower. In, Ga and Zn count as bonded to O, F or N within 2.65, 2.35 and 2.5 Å, and to Cl within 0.35 more. Two anions are bonded within 2.1 Å, or 2.3 with Cl. A metal's count of O leaves out an added O₂. Its bond to O is broken or made if it passes that length by 0.15 Å on both sides. Coordinates are in Å from the middle of the defect's anions, or from the O that has most of a lone hole, as are a form's distances to the chosen site and to other forms. The film's change leaves out any atom that is added or taken out, with its bonds.", "film's_making": "The film is modelled by 7 cubic, periodic and stoichiometric cells of 174 atoms, with no surface and no hydrogen of their own. A learned potential cooled each from a melt, at 10 K/ps from 1,900 to 700 K, at no pressure. 1 more of this film's cells was dropped for beginning to crystallise. r²SCAN relaxed the cells to zero pressure, though a cube keeps a shear stress of about 1 GPa, and aged them: it put a vacancy (neutral, and +2) or a proton at each O, or a hydride beside each metal atom, relaxed, undid that and relaxed again, and kept any form that was over 0.04 eV lower with no O–O or metal–metal bond. A wider search can still find lower ones. A sputtered or ALD film isn't made so, and its structure may differ.", "known_errors": "At 30 sites of ten such defects in three compositions, r²SCAN's search was repeated with up to twice the starts and other random shakes. Of their 55 forms, 51 kept their energy within 0.05 eV. The other four differed by 0.3 to 0.5 eV (20 to 35% of r²SCAN's mean gap), two each way, so a search can miss a lower form. The two that fell were among the five traps beside F or Cl, so the level (+1/−1) may well be too high, there by 0.15 eV. In cells four times as large, relaxed again in r²SCAN at the lower cutoff and with no new search, 55 formation energies moved by 0.13 eV, and 39 levels by 0.12 (root mean squares; both about 9% of that gap). Those of charged added O, of two holes and of two trapped electrons moved by up to 0.5. At the same structures, 16 r²SCAN levels differed in VASP by 0.04 eV, and 47 formation energies by 0.08 (root mean squares; 3 and 6% of that gap). From each method's conduction edge, 27 two-electron levels of added O, and of N, F or Cl in an O's place, lay on average 0.60 eV higher in r²SCAN than in the RPA with G₀W₀'s edge, and 0.42 higher in HSE06 (20 and 14% of G₀W₀'s gap). DD-PBE0's and HISS's differed from the RPA's by 2 and 4% of it (root mean squares).", "lab_check": "No energy or level of this defect in an amorphous film was compared with a measurement, so those and their trends with composition are unchecked. In crystals, the enthalpies of making ZnF₂ and GaF₃ from their metals' oxides and F₂, with O₂ given off, were compared with measured ones, at 298 K and with r²SCAN's harmonic modes. HSE06's were 2.5% off (0.05 eV for each F; a root mean square), within our bar of 0.2 eV, r²SCAN's and DD-PBE0's 3%, and HISS's 6%. In crystalline In₂O₃ and ZnO, r²SCAN's search found no form that traps further electrons. That agrees with measured films of In₂O₃ and (Mg,Zn)O, in which F is a shallow donor, though most of their F gives no carrier. HSE06's gap of amorphous InGaZnO₄ is 21% under measured ones, and DD-PBE0's and HISS's are 8 to 9% over.", "cell": {"atoms": "In48 Ga12 Zn12 O102", "side_Å": 13.05, "film's_density_g/cm³": 6.37}, "site": "cell 4, site 133 (In3Zn), an O that was chosen at random, apart from its cell's others", "that_O_in_the_perfect_film": {"its_metals_(and_how_many_O_each_has)": "Zn at 1.96 Å (5 O), In at 2.09 Å (5 O), In at 2.14 Å (6 O), In at 2.20 Å (6 O)", "Bader_charge_e": -1.27, "electron's_potential_energy_over_the_mean_at_O_eV": -0.12, "atoms_within_3.5_Å_of_it_xyz": "O 0.00 0.00 0.00; Zn -0.50 0.67 -1.77; In 1.29 1.41 0.86; In -1.53 0.13 1.49; In 0.56 -1.75 -1.21; O 1.60 -0.13 -2.18; O -1.37 -1.05 -2.14; O 0.67 2.62 -0.76; O 0.07 1.40 2.61; O 1.83 -2.28 0.49; O -0.43 -1.40 2.65; O -2.04 2.08 1.03; O -2.99 -0.85 0.32; O -0.89 -3.09 -0.13; O 2.50 0.13 2.18"}, "cell's_gap_eV": {"r²SCAN": 1.27, "HSE06": 2.29, "DD-PBE0": 3.04, "HISS": 3.21, "HSE06, relaxed": 2.35}, "calculated_static_permittivity_in_the_correction": 14.0, "charges": [{"charge": "+1", "starting_structures": "26", "it_is": "a fluoride ion", "its_anions": [{"atom": "F", "its_metals_(and_how_many_O_each_has)": "In at 2.18 Å (5 O), In at 2.18 Å (5 O), In at 2.20 Å (5 O)", "Bader_charge_e": -0.79}], "from_the_chosen_site_Å": 0.17, "film's_change": {"furthest_move": "Zn by 1.85 Å", "move_over_0.5_Å": "1 Zn and 3 O", "bonds_broken": "2 Ga–O", "bonds_made": "2 In–O and 3 Zn–O"}, "atoms_within_3.5_Å_xyz": "F 0.00 0.00 0.00; In 1.33 1.59 0.66; In 0.34 -1.76 -1.25; In -1.69 0.22 1.40; O 1.63 -2.23 0.41; O -0.06 1.50 2.36; O 1.44 -0.29 -2.38; O 0.34 2.68 -0.85; O -1.47 -1.05 -2.21; O -0.60 -1.32 2.54; O 2.35 0.24 2.08; O -3.09 -0.85 0.25; O -2.29 2.10 0.88; O -1.10 -3.05 -0.20; Zn -0.24 -0.17 -3.45", "its_own_atoms'_wavenumbers_cm⁻¹": [410, 314, 196], "formation_energy_eV": {"r²SCAN": -1.46, "HSE06": -1.25, "DD-PBE0": -0.94, "HISS": -0.92, "HSE06, relaxed": -1.21}, "of_which_the_images'_correction_in_r²SCAN_eV": 0.09, "to_add_for_a_free_energy_eV": {"against": "1 bar of F₂ and 0.2 bar of O₂", "100 °C": -0.07}}, {"charge": "−1", "starting_structures": "38, of which 28 shared their charge with a band, or had no bond to hold it", "it_is": "a fluoride ion, with two electrons trapped near it", "its_anions": [{"atom": "F", "its_metals_(and_how_many_O_each_has)": "In at 2.18 Å (3 O), In at 2.19 Å (5 O), In at 2.23 Å (5 O)", "Bader_charge_e": -0.79}], "trapped_electrons": {"of_the_highest_filled_level": "In with 3 O has 14% (and gains 0.45 e), In with 5 O has 10% (and gains 0.29 e)", "closest_of_those_metals": "In–In at 2.90 Å, against 4.89 in the perfect film"}, "from_the_chosen_site_Å": 0.25, "film's_change": {"furthest_move": "In by 1.97 Å", "move_over_0.5_Å": "1 In, 1 Zn and 3 O", "bonds_broken": "3 In–O and 1 Ga–O", "bonds_made": "2 In–O and 4 Zn–O"}, "atoms_within_3.5_Å_xyz": "F 0.00 0.00 0.00; In -1.96 0.75 -0.62; In 1.35 1.61 0.63; In 0.35 -1.76 -1.33; O -1.49 -0.84 -2.20; O 0.29 2.63 -0.88; O 1.67 -2.22 0.30; O 1.41 -0.31 -2.48; O -0.51 -1.38 2.49; O 0.24 1.76 2.50; O 2.41 0.24 1.93; O -2.44 1.87 1.02; O -1.12 -3.06 -0.34; O -3.23 -0.80 -0.07", "its_own_atoms'_wavenumbers_cm⁻¹": [357, 325, 218], "trapped_electrons'_Kohn–Sham_level_from_the_conduction_edge_eV": {"r²SCAN": 0.37, "HSE06": 0.09, "DD-PBE0": -0.52, "HISS": -0.12, "HSE06, relaxed": -0.32}, "formation_energy_eV": {"r²SCAN": 1.63, "HSE06": 1.61, "DD-PBE0": 1.35, "HISS": 1.66, "HSE06, relaxed": 1.51}, "of_which_the_images'_correction_in_r²SCAN_eV": 0.05, "to_add_for_a_free_energy_eV": {"against": "1 bar of F₂ and 0.2 bar of O₂", "100 °C": -0.07}}], "between_the_charges'_forms_in_r²SCAN_Å": {"+1 and −1": 0.1}, "levels_from_the_conduction_edge_eV": {"(+1/−1)": {"r²SCAN": 1.54, "HSE06": 1.43, "DD-PBE0": 1.14, "HISS": 1.29, "HSE06, relaxed": 1.36}}, "stablest_of_these_charges_at_the_conduction_edge,_before_any_hop": {"r²SCAN": "+1", "HSE06": "+1", "DD-PBE0": "+1", "HISS": "+1", "HSE06, relaxed": "+1"}, "those_methods_agree_on_it": true, "formation_energy_of_this_site's_bare_vacancy,_before_any_settling_elsewhere,_by_charge_eV": {"+2": {"r²SCAN": 2.83, "HSE06": 2.8, "DD-PBE0": 3.48, "HISS": 3.77, "HSE06, relaxed": 2.84}, "0": {"r²SCAN": 3.62, "HSE06": 3.45, "DD-PBE0": 3.52, "HISS": 4.13, "HSE06, relaxed": 3.43}}, "energy_of_filling_it_from_½F₂,_with_electrons_at_the_conduction_edge_eV": {"from charge 0 to +1": {"r²SCAN": -5.08, "HSE06": -4.7, "DD-PBE0": -4.45, "HISS": -5.05, "HSE06, relaxed": -4.64}, "from charge +2 to +1": {"r²SCAN": -4.29, "HSE06": -4.05, "DD-PBE0": -4.41, "HISS": -4.69, "HSE06, relaxed": -4.05}}, "if_it_parts_into_that_vacancy_and_a_distant_ion": {"added_ions_compared_in_this_cell": 2, "formation_energy_of_the_lowest_at_−1_eV": {"r²SCAN": -3.07, "HSE06": -2.99, "DD-PBE0": -3.34, "HISS": -3.68, "HSE06, relaxed": -3.02}, "its_sum_with_the_neutral_vacancy's_eV": {"r²SCAN": 0.55, "HSE06": 0.46, "DD-PBE0": 0.18, "HISS": 0.44, "HSE06, relaxed": 0.41}, "that_sum_over_the_searched_form_at_−1_eV": {"r²SCAN": -1.08, "HSE06": -1.16, "DD-PBE0": -1.17, "HISS": -1.22, "HSE06, relaxed": -1.1}, "level_(+1/−1)_with_that_sum,_from_the_conduction_edge_eV": {"r²SCAN": 1.01, "HSE06": 0.86, "DD-PBE0": 0.56, "HISS": 0.68, "HSE06, relaxed": 0.81}, "note": "The bare vacancy is shallow in r²SCAN, so the band may take its electrons."}, "notes": ["At charge −1, in r²SCAN, HSE06 and HISS, the highest filled level lies over the conduction edge or within 0.3 eV of it, so in a larger cell the band may take its electrons.", "In r²SCAN, HSE06, DD-PBE0, HISS and relaxed HSE06 it's a shallow donor here, unless the ion can leave its site behind, and this form at −1 is at most metastable."], "note_on_the_runs": "A run of rough relaxations has up to four, with the time of all and the steps of the longest.", "run_times": ["rough r²SCAN relaxations of a search, in our DFT code, 34 runs (174 atoms): 101 to 2,134 s each on 4 vCPUs (AMD EPYC, Intel Xeon).", "relaxations with a learned potential, and not DFT (174 atoms): 7 s on one shared H100.", "r²SCAN relaxation and single point, in our DFT code, 4 runs (174 atoms): 170 to 1,302 s each on 8 vCPUs (AMD EPYC, Intel Xeon).", "single points in HSE06, DD-PBE0, HISS, with the search for lower states, in our DFT code, 2 runs (174 atoms): 53 to 57 s each on one H100.", "HSE06 relaxation and single point, in our DFT code, 2 runs (174 atoms): 28 to 38 s each on one H100.", "r²SCAN force constants by finite differences, in our DFT code, 3 runs (174 atoms): 180 to 330 s each on 8 vCPUs (AMD EPYC, Intel Xeon).", "the molecule F₂ in each method, with its modes, in our DFT code (2 atoms): 210 s on 8 vCPUs (Intel Xeon).", "the molecule O₂ in each method, in our DFT code (2 atoms): 58 s on one H200.", "rough r²SCAN relaxations of a search, in our DFT code (174 atoms): 46 s on 8 vCPUs (AMD EPYC).", "r²SCAN relaxation and single point, in our DFT code (174 atoms): 15 s on one H200.", "single points in HSE06, DD-PBE0, HISS, with the search for lower states, in our DFT code (174 atoms): 40 s on one H200.", "HSE06 relaxation and single point, in our DFT code (174 atoms): 21 s on one H200.", "single points in r²SCAN, HSE06, DD-PBE0, HISS, with the search for lower states, in our DFT code (174 atoms): 136 s on one H200.", "single points in HSE06, with the search for lower states, in our DFT code (174 atoms): 38 s on one H200."]}